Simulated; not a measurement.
{"formula": "Hf3N4", "space_group": "I-43d", "property": "relaxed structure and ground state", "method": {"name": "optB86b-vdW", "program": "VASP 6.6.1", "in_general": "The crystal is relaxed with density functional theory in VASP, a plane-wave PAW code, using optB86b-vdW, a nonlocal van der Waals functional, with spin. DFT starts from a learned potential's guess (PET-MAD or PET-OMat) where that lies near the starting structure, and from the starting structure too where the guess goes far. A few collinear magnetic orders are tried wherever a moment survives, and the relaxation keeps the starting symmetry unless such an order lowers it. All this is at 0 K, for perfectly ordered crystals, without zero-point energy, spin–orbit coupling or a Hubbard U. VASP gives the energies, forces and stresses, and our own optimiser moves the atoms and the cell, with the stress corrected for the finite cutoff."}, "values": {"volume_Å3_per_atom": 10.67, "density_g_per_cm3": 13.15, "formation_energy_eV_per_atom": -1.79, "band_gap_eV": 1.08, "least_direct_gap_eV": 1.08, "magnetic_order": "none"}, "structure": {"cell": {"a": 6.685}, "sites": [["Hf", "12a", 0.375, 0, 0.25], ["N", "16c", 0.0692, 0.0692, 0.0692]], "relaxed_in": "optB86b-vdW", "starting_structure": "a measured one from the Crystallography Open Database", "before_relaxation": {"space_group": "I-43d", "cell": {"a": 6.701}, "sites": [["Hf", "12a", 0.375, 0, 0.25], ["N", "16c", 0.063, 0.063, 0.063]]}}, "measured": ["Measured at an unlisted temperature: a = 6.701 Å (Zerr et al., Nature Materials, 2003; COD 1533300). That crystal was made under high pressure. The relaxed volume is 0.7% smaller. In the measured cell, the relaxed fractional coordinates put every atom within 0.08 Å of its measured place."], "notes_on_the_results": {"notes": ["Relaxed Hf₃N₄: space group I-43d, 14 atoms in the primitive cell, 10.67 Å³ per atom, 13.15 g/cm³", "Neighbours: Hf has 8 N (4 at 2.22 and 4 at 2.42 Å) and 12 Hf (8 at 3.13 and 4 at 3.74 Å). N has 6 Hf (3 at 2.22 and 3 at 2.42 Å).", "Formation energy: −1.790 eV per atom, from hcp Hf (space group P6_3/mmc) and N₂ molecules.", "Magnetism: no moments survive from a start with parallel spins.", "Band gap (optB86b-vdW): 1.08 eV, direct, at Γ."]}, "run_times": {"this_calculation": ["VASP, optB86b-vdW single point, 2 runs (14 atoms): 44 s (5×5×5 k-mesh) and 2.3 min (32 k-points, spin-polarised, light settings) on 16 vCPUs.", "The learned potential PET-OMat, finite-difference Hessian to precondition DFT's relaxation (14 atoms): 9 s on 4 vCPUs (AMD EPYC).", "VASP, optB86b-vdW relaxation (14 atoms, 32 k-points, 4 steps): 2.0 min on 16 vCPUs (AMD EPYC).", "VASP, optB86b-vdW single point with band energies (14 atoms, 4×4×4 k-mesh, bands at 34 k-points): 2.4 min on 16 vCPUs (AMD EPYC).", "Together these used 2.0 vCPU-hours."]}}